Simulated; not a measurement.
{"film": "amorphous In–Ga oxide (In:Ga = 1:1)", "defect": "two H in an oxygen vacancy", "method": "Plane-wave PAW DFT in VASP 6.6.1, with the potentials In_d, Ga_d_GW, Zn, O and H, at 450 eV, in a periodic amorphous cell of about 72 metal atoms, made self-consistent at the one k-point (¼, ¼, ¼). Each run begins with a rough one in PBEsol, which in a charged cell gives a BRMIX warning, as it starts from neutral atoms. Every run is a single point at a structure that r²SCAN relaxed in our DFT code, in a cell that a learned potential had quenched. A defect's structure is a minimum from a search about one site. It needn't be the lowest there, nor its charge the stable one. The cell has one defect for about 100 O, and a uniform background cancels any charge. Its O are matched to the perfect film's by the least movement, which also names any vacant site, and a distance from the defect is from the nearest of that site and its H. r²SCAN and LAK are meta-GGAs, and HSE06 is a screened hybrid. A hyperfine coupling, as ESR or ENDOR sees it, is between the cell's one unpaired electron and a nucleus, with the atoms at rest, scalar relativity and no spin–orbit coupling. It has an isotropic (Fermi contact) part and a dipolar one, and its principal values include both. The core's polarisation is included for O, and left out for the metals. The nuclear g-factors are 5.586 for ¹H, −0.758 for ¹⁷O, 1.231 for ¹¹⁵In, 1.344 for ⁶⁹Ga and 0.350 for ⁶⁷Zn, from PySCF's table. An atom's spin is that within its own sphere, so the atoms' spins add up to less than one, and H's small sphere holds only about 37% of a neutral H atom's. The spread is the share of the atoms over which the spin lies, by the participation ratio of their spins' sizes. The pattern's standard deviation is that in field of all the ESR lines together, resolved splittings included, from the couplings of all the cell's In, Ga and H, taken as those isotopes, over all directions, at a g of 2 and in a much greater field. It isn't one line's width, and where one nucleus gives most of it, ESR may see separate lines. In, Ga and Zn count as bonded to O within 2.65, 2.35 and 2.5 Å, and to H within 2.45, 2.2 and 2.25, and H to O within 1.3.", "film's_making": "The film is modelled by 8 cubic, periodic and stoichiometric cells of 180 atoms, with no surface and no hydrogen of their own. A learned potential cooled each from a melt, at 10 K/ps from 1,900 to 700 K, at no pressure. r²SCAN relaxed the cells to zero pressure, though a cube keeps a shear stress of about 1 GPa, and aged them: it put a vacancy (neutral, and +2) or a proton at each O, or a hydride beside each metal atom, relaxed, undid that and relaxed again, and kept any form that was over 0.04 eV lower with no O–O or metal–metal bond. A wider search can still find lower ones. A sputtered or ALD film isn't made so, and its structure may differ.", "known_errors": "Such a form is almost never the stable one, and many sites have none. Of about 2,100, 99% lay over the mean of the two neighbouring charges in HSE06, and a neutral H atom by 1.7 to 3.2 eV. In eight small radicals in r²SCAN, each element's largest principal values were on average within 3% of those of PySCF with all electrons. In another, whose spin lies in a p orbital of O, r²SCAN's isotropic part there was 50% too large, and HSE06's 4%. At a Zn with spin in its d shell, the core's term that is left out can exceed the isotropic coupling. In six defects' cells in r²SCAN, four k-points moved the largest isotropic coupling by at most 3%, though in three the gap closed, so a larger cell, which wasn't tried, might not hold the electron so. LAK's and HSE06's values are at r²SCAN's structure, and would differ at their own. No second code has repeated a film.", "lab_check": "Against the largest principal values at ten nuclei, of interstitial Zn in ZnSe, H in CaF₂, muonium in MgO and the radicals ZnH, GaO and InO, HSE06's median miss was 5%, with eight within 30%, which passes our bars of 15% and three quarters. r²SCAN's was 5%, and LAK's 6%. But the only Ga and In among them, in GaO and InO, were 46 and 68% too small in HSE06, 30 and 44% in r²SCAN, and 10 and 12% in LAK. We found no measured coupling of a vacancy, or in a film.", "series": "Hyperfine couplings: pairs of H in oxygen vacancies in amorphous In–Ga oxide (In:Ga = 1:1)", "cell": {"name": "cell 1, site 140", "atoms_with_no_defect": "In36 Ga36 O108", "side_Å": 13.14, "film's_density_g/cm³": 6.02}, "charge": "+1", "hydrogen_is": "H₂", "metals_about_the_vacant_site_in_the_perfect_film": "InGa2", "atoms_within_4_Å_of_the_defect_or_described_below,_by_their_numbers_in_this_cell,_xyz_in_Å": "the vacant site: 1.24 -0.58 0.09; H 179: 0.00 0.00 0.00; H 180: -0.52 0.22 0.51; Ga 47: 2.64 -1.69 0.19; O 168: -1.33 0.38 2.42; In 24: 2.02 1.36 -0.19; Ga 54: -1.34 -1.84 -0.66; O 135: -1.81 2.30 0.54; O 125: 1.33 -1.09 2.50; Ga 65: -2.09 1.43 -1.04; Ga 52: 0.50 0.52 2.81; O 174: -2.32 -0.41 -1.32; O 113: -0.98 -2.34 1.04; O 123: -0.08 -1.88 -1.98; O 133: 1.32 1.86 1.80; O 91: 1.77 -3.22 0.76; O 119: 2.77 -2.07 -1.71; O 176: 1.91 0.79 -2.29; O 158: 3.96 0.55 -0.35; In 22: 0.21 -0.11 -3.06; O 118: 0.73 2.95 -0.65; Ga 45: -2.17 -1.19 2.89; O 160: -0.99 1.77 -2.52; Ga 44: 0.54 -2.86 2.29; In 28: -0.18 3.42 1.20; In 0: -2.78 1.99 2.37; O 150: 4.25 -1.94 0.99; In 20: 3.82 -0.20 -2.43; O 151: -3.67 -1.24 1.86; In 23: 2.39 2.05 -4.01; In 21: 4.92 2.50 -0.77", "about_this_form": ["In r²SCAN this form's highest filled level lies over the conduction edge or within 0.3 eV of it, so in a larger cell the band may take its electrons."], "electrons": "one more than O²⁻, OH⁻, H⁻ and H₂ need", "energy_over_the_mean_of_the_two_neighbouring_charges'_forms_in_HSE06_in_dft,_which_is_positive_if_this_form_is_never_the_stable_one_eV": 1.44, "spin's_spread": {"r²SCAN": 0.046, "LAK": 0.043, "HSE06": 0.039}, "atom_with_the_most_spin_in_its_sphere": {"r²SCAN": "Ga 47", "LAK": "Ga 47", "HSE06": "Ga 47"}, "nuclei,_which_are_any_H_and_the_atoms_with_the_most_spin_or_contact_density": [{"nucleus": "¹H of atom 180", "neighbours_(and_how_many_O_each_metal_has)": "no metal; nearest O at 2.08 and 2.45 Å; H at 0.760 Å", "spin_in_s,_p_and_d": {"r²SCAN": "0.018 0.000 0.000", "LAK": "0.019 0.000 0.000", "HSE06": "0.018 0.000 0.000"}, "isotropic_coupling_MHz": {"r²SCAN": 73.8, "LAK": 76.6, "HSE06": 73.8}, "principal_values_MHz": {"r²SCAN": [71.8, 72.8, 76.8], "LAK": [74.7, 75.6, 79.6], "HSE06": [71.5, 72.6, 77.2]}}, {"nucleus": "¹H of atom 179", "neighbours_(and_how_many_O_each_metal_has)": "In at 2.44 Å (5 O); nearest O at 2.69 and 2.73 Å; H at 0.760 Å", "spin_in_s,_p_and_d": {"r²SCAN": "-0.001 0.003 0.000", "LAK": "-0.002 0.003 0.000", "HSE06": "-0.002 0.003 0.000"}, "isotropic_coupling_MHz": {"r²SCAN": -5.2, "LAK": -7.1, "HSE06": -8.1}, "principal_values_MHz": {"r²SCAN": [8.5, -11.4, -12.6], "LAK": [7.3, -13.6, -15.0], "HSE06": [6.9, -15.0, -16.2]}}, {"nucleus": "⁶⁹Ga of atom 47", "neighbours": "O at 1.81, 1.85 and 1.94 Å; nearest metal Ga at 2.97 Å", "from_the_defect_Å": 1.79, "in_the_perfect_film": "O at 1.80, 1.84, 1.85 and 1.92 Å; nearest metal Ga at 2.88 Å", "moved_from_there_Å": 0.11, "spin_in_s,_p_and_d": {"r²SCAN": "0.095 0.088 0.004", "LAK": "0.099 0.091 0.003", "HSE06": "0.098 0.091 0.006"}, "isotropic_coupling_MHz": {"r²SCAN": 1839, "LAK": 1948, "HSE06": 1874}, "principal_values_MHz": {"r²SCAN": [1783, 1784, 1949], "LAK": [1885, 1887, 2071], "HSE06": [1815, 1816, 1990]}}, {"nucleus": "¹¹⁵In of atom 24", "neighbours": "O at 2.09, 2.11, 2.16, 2.18 and 2.28 Å; H at 2.44 Å; nearest metal Ga at 3.14 Å", "from_the_defect_Å": 2.11, "in_the_perfect_film": "O at 2.08, 2.13, 2.16, 2.18, 2.20 and 2.23 Å; nearest metal In at 3.21 Å", "moved_from_there_Å": 0.21, "spin_in_s,_p_and_d": {"r²SCAN": "0.038 0.030 0.009", "LAK": "0.037 0.033 0.009", "HSE06": "0.046 0.034 0.010"}, "isotropic_coupling_MHz": {"r²SCAN": 1169, "LAK": 1071, "HSE06": 1287}, "principal_values_MHz": {"r²SCAN": [1128, 1133, 1245], "LAK": [1026, 1031, 1155], "HSE06": [1240, 1245, 1375]}}, {"nucleus": "¹⁷O of atom 158", "neighbours_(and_how_many_O_each_metal_has)": "In at 2.11 Å (5 O), In at 2.21 Å (5 O), In at 2.21 Å (6 O), In at 2.34 Å (7 O)", "from_the_defect_Å": 2.97, "in_the_perfect_film": "In at 2.18 Å (5 O), In at 2.20 Å (6 O), In at 2.22 Å (6 O), In at 2.35 Å (7 O)", "moved_from_there_Å": 0.11, "spin_in_s,_p_and_d": {"r²SCAN": "0.009 0.066 0.000", "LAK": "0.009 0.070 0.000", "HSE06": "0.010 0.067 0.000"}, "isotropic_coupling_MHz": {"r²SCAN": -85, "LAK": -87, "HSE06": -90}, "principal_values_MHz": {"r²SCAN": [-71, -72, -111], "LAK": [-74, -74, -113], "HSE06": [-76, -77, -118]}}, {"nucleus": "¹⁷O of atom 119", "neighbours_(and_how_many_O_each_metal_has)": "Ga at 1.94 Å (3 O), Ga at 2.08 Å (5 O), In at 2.24 Å (6 O), In at 2.26 Å (6 O)", "from_the_defect_Å": 2.79, "in_the_perfect_film": "Ga at 1.92 Å (4 O), Ga at 2.09 Å (5 O), In at 2.25 Å (6 O), In at 2.28 Å (6 O)", "moved_from_there_Å": 0.12, "spin_in_s,_p_and_d": {"r²SCAN": "0.005 0.032 0.000", "LAK": "0.005 0.036 0.000", "HSE06": "0.005 0.033 0.000"}, "isotropic_coupling_MHz": {"r²SCAN": -44.8, "LAK": -46.6, "HSE06": -45.9}, "principal_values_MHz": {"r²SCAN": [-38.1, -38.3, -58.1], "LAK": [-39.6, -39.8, -60.5], "HSE06": [-38.9, -39.3, -59.7]}}, {"nucleus": "¹¹⁵In of atom 23", "neighbours": "O at 2.11, 2.19, 2.21, 2.24, 2.28, 2.50 and 2.53 Å; nearest metal In at 3.10 Å", "from_the_defect_Å": 5.0, "in_the_perfect_film": "O at 2.12, 2.13, 2.19, 2.23, 2.35, 2.48 and 2.56 Å; nearest metal Ga at 3.11 Å", "moved_from_there_Å": 0.08, "spin_in_s,_p_and_d": {"r²SCAN": "0.006 0.002 0.000", "LAK": "0.006 0.002 0.000", "HSE06": "0.006 0.002 0.000"}, "isotropic_coupling_MHz": {"r²SCAN": 199, "LAK": 153, "HSE06": 168}, "principal_values_MHz": {"r²SCAN": [198, 198, 203], "LAK": [151, 152, 157], "HSE06": [166, 166, 172]}}, {"nucleus": "¹¹⁵In of atom 21", "neighbours": "O at 2.05, 2.07, 2.08, 2.21 and 2.23 Å; nearest metal In at 2.94 Å", "from_the_defect_Å": 4.87, "in_the_perfect_film": "O at 2.08, 2.09, 2.10, 2.18 and 2.19 Å; nearest metal In at 2.95 Å", "moved_from_there_Å": 0.13, "spin_in_s,_p_and_d": {"r²SCAN": "0.006 0.002 0.001", "LAK": "0.005 0.002 0.000", "HSE06": "0.005 0.002 0.001"}, "isotropic_coupling_MHz": {"r²SCAN": 182, "LAK": 146, "HSE06": 151}, "principal_values_MHz": {"r²SCAN": [179, 180, 187], "LAK": [143, 143, 152], "HSE06": [148, 148, 156]}}], "ESR_pattern's_standard_deviation_mT": {"whole": {"r²SCAN": 144.4, "LAK": 137.0, "HSE06": 154.1}, "without_the_nucleus_that_adds_most": {"r²SCAN": 80.3, "LAK": 81.6, "HSE06": 79.2}}, "run_times": ["r²SCAN single point with spin, and hyperfine couplings, in VASP (181 atoms): 1,966 s on 16 vCPUs (AMD EPYC).", "LAK single point with spin, and hyperfine couplings, in VASP (181 atoms): 1,551 s on 16 vCPUs (Intel Xeon).", "HSE06 single point with spin, and hyperfine couplings, in VASP (181 atoms): 4,913 s on 32 vCPUs (Intel Xeon)."]}